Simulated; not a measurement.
{"material": "amorphous Y₀.₇Hf₀.₃O₁.₆₅ on InGaAs₂", "family": "amorphous insulators on silicon, germanium and other cubic channels", "design": {"channel": "InGaAs2", "host": "Y", "guest": "Hf", "share": 0.3, "nitrogen": 0}, "what": "one periodic stack of amorphous Y₀.₇Hf₀.₃O₁.₆₅ and InGaAs₂(001), with two interfaces", "formula": "Ga24Hf15In24Y36As40O96", "method": "A stack is periodic, with two abrupt interfaces on InGaAs₂(001), and has no native oxide, interlayer, hydrogen or fixed charge. Both of the channel's faces end in Ga and In. The insulator has just enough extra anions to take the electrons of the faces' cut bonds. The channel is an unstrained, ordered cell of eight atoms, and not a random alloy. The insulator was melted and quenched between the faces by the learned potential PET-MAD, with every mass set to 25 u, under restraints that keep the channel whole, its back bonds free of anions, the anions apart and the film unpolarised. Then r²SCAN relaxed it for up to about eight steps at one k-point, with the channel's inner planes held, and lined up the two sides by the potentials at their atoms. The insulator's edges are medians over 6 cells of the glass alone, which PET-MAD quenched and r²SCAN relaxed. They are from PBE0 with 1/ε∞ of exact exchange, in one snapshot of PET-MAD's zero-point and 300 K vibrations. The channel's edges are HSE06's at r²SCAN's lattice, with the valence edge raised as spin–orbit coupling raises r²SCAN's. The code is our DFT code, but for the channel's lattice and spin–orbit shift and the glass's ε∞, which are VASP's.", "check_against_measurements": {"summary": "This method failed its check, against internal photoemission from one group on 12 channels and photoemission from seven groups on silicon. Between channels, a change in the insulator's conduction edge over the channel's valence edge was 0.68 eV off (root mean square), where 0.5 was allowed and predicting no change gives 0.70. A change of insulator was 0.69 eV off for electrons, against 0.64, and 0.87 for holes, against 0.92. Without silica, both were about twice as far off as predicting no change. Against internal photoemission, the conduction edges of insulators other than silica lay 0.5 eV too low on silicon, on average, and 0.5 eV too high on germanium. Barriers for holes were 0.7 eV too high on average, and Al₂O₃'s and HfO₂'s on silicon 0.9 to 2.3 eV too high. Nine of the alloy channels weren't compared, SiGe among them. The channel's gap, which the barrier for electrons subtracts, is unchecked, as are the density, the permittivity and the bonds.", "properties": {}}, "caveats": ["The potential feels no long-range field, and it sets where the ions near the interface end up, and so the interface's dipole. Melting eight pairs again in r²SCAN moved their mean barriers by up to 0.7 eV, and the standard errors leave that out.", "A stack has a gap if r²SCAN gives it over 0.3 eV at its one k-point. The others are averaged in, and the mean is unsound if they are the majority.", "By our own rule, a cell is partly crystallised if its cations' strongest Bragg peak is over half a perfect crystal's. Glassy ones have 0.15 to 0.4 of it, and some lie between.", "The hybrid's gaps of these glasses can miss those of real films by about 2 eV either way. Silica's is 9.9 eV against a measured 8.9 (Afanas'ev and Stesmans, 2000)."], "this_stack": {"electron_barrier_ev": 2.746, "hole_barrier_ev": 2.627, "r2scan_gap_at_one_k_point_ev": 1.506}, "mean_of_all_stacks": {"electron_barrier_ev": 2.789, "hole_barrier_ev": 2.582, "percent_with_a_gap": 100.0}, "partly_crystallised": false, "strongest_bragg_peak_of_the_cations": 0.234, "mean_atom_of_the_channel_faces": {"bonds_to_insulator_anions": 2.188, "bonds_to_insulator_cations": 0.0, "bonds_along_the_face": 0.0, "share_with_under_four_bonds": 0.0}, "largest_force_left_ev_angstrom": 0.939, "quench_ps": 13.8, "structure_from_learned_potential": {"lattice_angstrom": [[11.782, 0.0, 0.0], [0.0, 11.782, 0.0], [0.0, 0.0, 31.908]], "sites_fractional": [["Ga", 0.0373, 0.0102, 0.4581], ["In", 0.22, 0.2528, 0.472], ["Ga", 0.9829, 0.5197, 0.4646], ["In", 0.3039, 0.7758, 0.4603], ["Ga", 0.4827, 0.0062, 0.4479], ["In", 0.7811, 0.2845, 0.4731], ["Ga", 0.503, 0.5212, 0.4568], ["In", 0.7105, 0.7508, 0.4633], ["As", 0.1062, 0.3848, 0.4189], ["As", 0.3678, 0.1495, 0.4147], ["As", 0.1353, 0.871, 0.4157], ["As", 0.3938, 0.6353, 0.4084], ["As", 0.6184, 0.3703, 0.4195], ["As", 0.8924, 0.1345, 0.4203], ["As", 0.615, 0.8845, 0.4093], ["As", 0.8772, 0.6478, 0.419], ["Ga", 0.0012, 0.2542, 0.3702], ["In", 0.255, 0.0067, 0.368], ["Ga", 0.0035, 0.7553, 0.3699], ["In", 0.2476, 0.4993, 0.3701], ["Ga", 0.5027, 0.2534, 0.3693], ["In", 0.7623, 0.0119, 0.3698], ["Ga", 0.5069, 0.7572, 0.3645], ["In", 0.7512, 0.5021, 0.372], ["As", 0.1151, 0.125, 0.3231], ["As", 0.385, 0.375, 0.3231], ["As", 0.1151, 0.625, 0.3231], ["As", 0.385, 0.875, 0.3231], ["As", 0.6151, 0.125, 0.3231], ["As", 0.885, 0.375, 0.3231], ["As", 0.6151, 0.625, 0.3231], ["As", 0.885, 0.875, 0.3231], ["Ga", 0.0, 0.0, 0.2769], ["In", 0.25, 0.25, 0.2769], ["Ga", 0.0, 0.5, 0.2769], ["In", 0.25, 0.75, 0.2769], ["Ga", 0.5, 0.0, 0.2769], ["In", 0.75, 0.25, 0.2769], ["Ga", 0.5, 0.5, 0.2769], ["In", 0.75, 0.75, 0.2769], ["As", 0.1151, 0.375, 0.2308], ["As", 0.385, 0.125, 0.2308], ["As", 0.1151, 0.875, 0.2308], ["As", 0.385, 0.625, 0.2308], ["As", 0.6151, 0.375, 0.2308], ["As", 0.885, 0.125, 0.2308], ["As", 0.6151, 0.875, 0.2308], ["As", 0.885, 0.625, 0.2308], ["Ga", 0.0, 0.25, 0.1846], ["In", 0.25, 0.0, 0.1846], ["Ga", 0.0, 0.75, 0.1846], ["In", 0.25, 0.5, 0.1846], ["Ga", 0.5, 0.25, 0.1846], ["In", 0.75, 0.0, 0.1846], ["Ga", 0.5, 0.75, 0.1846], ["In", 0.75, 0.5, 0.1846], ["As", 0.1151, 0.125, 0.1385], ["As", 0.385, 0.375, 0.1385], ["As", 0.1151, 0.625, 0.1385], ["As", 0.385, 0.875, 0.1385], ["As", 0.6151, 0.125, 0.1385], ["As", 0.885, 0.375, 0.1385], ["As", 0.6151, 0.625, 0.1385], ["As", 0.885, 0.875, 0.1385], ["Ga", 0.0067, 0.9953, 0.0882], ["In", 0.246, 0.2513, 0.0905], ["Ga", 0.0022, 0.5005, 0.0911], ["In", 0.2476, 0.7491, 0.0921], ["Ga", 0.5035, 0.0043, 0.0932], ["In", 0.7573, 0.2439, 0.0883], ["Ga", 0.5025, 0.5005, 0.0931], ["In", 0.7532, 0.7484, 0.0925], ["As", 0.1142, 0.3803, 0.0409], ["As", 0.3873, 0.1231, 0.0463], ["As", 0.117, 0.8592, 0.039], ["As", 0.3911, 0.6301, 0.0481], ["As", 0.6209, 0.382, 0.0454], ["As", 0.8975, 0.1182, 0.0358], ["As", 0.6321, 0.8896, 0.0484], ["As", 0.8896, 0.6267, 0.0445], ["Ga", 0.9824, 0.2745, 0.99], ["In", 0.2838, 0.9641, 0.0023], ["Ga", 0.9986, 0.7287, 0.9876], ["In", 0.2846, 0.4834, 0.0011], ["Ga", 0.4956, 0.2615, 0.0027], ["In", 0.7968, 0.9508, 0.9927], ["Ga", 0.5095, 0.7662, 0.0071], ["In", 0.732, 0.5306, 0.9989], ["O", 0.8017, 0.2005, 0.6348], ["O", 0.249, 0.7065, 0.7392], ["O", 0.226, 0.9403, 0.7308], ["Y", 0.2537, 0.3903, 0.6396], ["O", 0.1622, 0.3729, 0.5189], ["Hf", 0.5163, 0.2121, 0.523], ["O", 0.9864, 0.0317, 0.6665], ["Y", 0.0648, 0.7774, 0.5292], ["O", 0.0241, 0.1006, 0.7924], ["O", 0.0575, 0.7937, 0.6731], ["Y", 0.9445, 0.4643, 0.9232], ["O", 0.6154, 0.686, 0.6432], ["Y", 0.0272, 0.5607, 0.8152], ["O", 0.3796, 0.1107, 0.7011], ["O", 0.7372, 0.6987, 0.7396], ["O", 0.7039, 0.839, 0.5185], ["O", 0.7983, 0.0946, 0.7197], ["Hf", 0.0449, 0.9126, 0.625], ["O", 0.4074, 0.3698, 0.9764], ["O", 0.3308, 0.7475, 0.8811], ["O", 0.8713, 0.0323, 0.8626], ["O", 0.4448, 0.0991, 0.7905], ["O", 0.257, 0.0456, 0.9474], ["O", 0.4301, 0.8755, 0.9742], ["Y", 0.5226, 0.0154, 0.9359], ["Y", 0.2733, 0.9264, 0.8887], ["Hf", 0.4006, 0.229, 0.7505], ["Hf", 0.1751, 0.1046, 0.8134], ["Y", 0.2575, 0.8117, 0.683], ["Hf", 0.2987, 0.5459, 0.7275], ["O", 0.7795, 0.8665, 0.66], ["Y", 0.1003, 0.3529, 0.7393], ["Y", 0.672, 0.307, 0.603], ["Y", 0.9587, 0.0845, 0.5427], ["O", 0.156, 0.2521, 0.8457], ["Y", 0.9624, 0.3012, 0.6449], ["O", 0.9885, 0.7646, 0.591], ["Y", 0.4614, 0.1258, 0.638], ["Hf", 0.7164, 0.9562, 0.8677], ["O", 0.3999, 0.5426, 0.8553], ["O", 0.2992, 0.2144, 0.6196], ["O", 0.8162, 0.81, 0.8755], ["O", 0.5574, 0.2882, 0.7312], ["O", 0.1287, 0.0432, 0.8737], ["O", 0.116, 0.1138, 0.4945], ["O", 0.5762, 0.1846, 0.9615], ["Y", 0.9862, 0.8879, 0.8889], ["O", 0.4012, 0.0656, 0.8849], ["O", 0.8441, 0.3522, 0.8786], ["O", 0.8805, 0.6116, 0.6646], ["Y", 0.7882, 0.8269, 0.5807], ["Y", 0.063, 0.6207, 0.6364], ["O", 0.0666, 0.2926, 0.9406], ["Hf", 0.8041, 0.0461, 0.6612], ["Y", 0.7151, 0.512, 0.5335], ["Hf", 0.7375, 0.5695, 0.6302], ["O", 0.6185, 0.6759, 0.9821], ["O", 0.6399, 0.3326, 0.5233], ["O", 0.6362, 0.1071, 0.8812], ["O", 0.6213, 0.0311, 0.6616], ["Hf", 0.4856, 0.7008, 0.8561], ["O", 0.4116, 0.8998, 0.4818], ["Y", 0.706, 0.7253, 0.9239], ["Y", 0.2331, 0.1297, 0.5661], ["O", 0.0301, 0.7693, 0.8329], ["Hf", 0.5696, 0.6983, 0.7577], ["O", 0.5983, 0.3515, 0.8832], ["O", 0.4569, 0.7762, 0.7981], ["O", 0.0541, 0.5718, 0.5137], ["O", 0.5259, 0.8359, 0.7206], ["O", 0.9723, 0.9225, 0.5009], ["Y", 0.2105, 0.1974, 0.913], ["Y", 0.8893, 0.777, 0.706], ["O", 0.3977, 0.526, 0.6617], ["O", 0.4256, 0.7679, 0.5629], ["O", 0.9946, 0.3857, 0.7945], ["O", 0.0584, 0.6192, 0.9511], ["O", 0.8249, 0.4209, 0.5953], ["O", 0.7806, 0.6437, 0.5748], ["Y", 0.1928, 0.0981, 0.6918], ["O", 0.8692, 0.2314, 0.5255], ["Y", 0.5347, 0.9125, 0.5387], ["Hf", 0.2447, 0.5241, 0.5244], ["O", 0.5735, 0.8391, 0.8824], ["O", 0.5223, 0.3068, 0.6453], ["Y", 0.7055, 0.4835, 0.8429], ["O", 0.147, 0.9268, 0.5661], ["Hf", 0.5892, 0.8601, 0.6589], ["O", 0.4799, 0.5648, 0.7368], ["O", 0.3836, 0.0104, 0.5756], ["O", 0.2245, 0.7272, 0.6198], ["Y", 0.8262, 0.7446, 0.8093], ["Y", 0.4829, 0.2047, 0.8528], ["Hf", 0.5198, 0.4202, 0.6921], ["O", 0.6219, 0.8888, 0.5966], ["O", 0.604, 0.4974, 0.5914], ["O", 0.687, 0.4608, 0.6794], ["O", 0.1223, 0.27, 0.6772], ["O", 0.2064, 0.4838, 0.775], ["O", 0.4153, 0.8517, 0.6442], ["O", 0.8969, 0.9793, 0.5945], ["O", 0.7997, 0.2007, 0.7987], ["O", 0.8647, 0.4429, 0.4936], ["O", 0.3468, 0.3698, 0.7128], ["Y", 0.7453, 0.2717, 0.7422], ["Y", 0.459, 0.4608, 0.9144], ["O", 0.1396, 0.8156, 0.9169], ["O", 0.7301, 0.4367, 0.7759], ["Y", 0.1196, 0.8266, 0.7766], ["O", 0.1331, 0.5333, 0.8716], ["O", 0.6196, 0.6012, 0.4841], ["O", 0.8512, 0.341, 0.9671], ["O", 0.3057, 0.508, 0.5807], ["Hf", 0.3079, 0.8608, 0.5912], ["O", 0.7228, 0.9129, 0.807], ["O", 0.6363, 0.6545, 0.8147], ["O", 0.2324, 0.7031, 0.5136], ["O", 0.9045, 0.8319, 0.9596], ["O", 0.7994, 0.5645, 0.9396], ["O", 0.3064, 0.5635, 0.9433], ["O", 0.4031, 0.3175, 0.804], ["O", 0.3524, 0.3138, 0.8901], ["O", 0.2464, 0.9414, 0.813], ["O", 0.5628, 0.0743, 0.493], ["O", 0.9597, 0.6403, 0.7571], ["Y", 0.7174, 0.2527, 0.9189], ["O", 0.863, 0.5796, 0.8433], ["O", 0.0537, 0.206, 0.5808], ["O", 0.5624, 0.1673, 0.5778], ["O", 0.38, 0.4882, 0.4907], ["O", 0.9124, 0.3582, 0.709], ["O", 0.1688, 0.5172, 0.6867], ["Y", 0.455, 0.6144, 0.6052], ["Hf", 0.198, 0.6541, 0.9099], ["Y", 0.8527, 0.0281, 0.7815], ["Y", 0.9453, 0.2479, 0.8359], ["Y", 0.832, 0.5221, 0.7306], ["O", 0.2183, 0.1967, 0.7575], ["O", 0.5897, 0.5997, 0.8935], ["O", 0.3475, 0.2167, 0.5193], ["O", 0.0678, 0.4421, 0.6109], ["Y", 0.2761, 0.4138, 0.8374], ["O", 0.7, 0.9413, 0.938], ["Y", 0.991, 0.3764, 0.5494], ["O", 0.2082, 0.9656, 0.6409], ["O", 0.941, 0.8727, 0.7603], ["Y", 0.3999, 0.9356, 0.7668]]}, "structure_after_r2scan": {"lattice_angstrom": [[11.782, 0.0, 0.0], [0.0, 11.782, 0.0], [0.0, 0.0, 31.908]], "sites_fractional": [["Ga", 0.0212, 0.0063, 0.459], ["In", 0.2036, 0.2429, 0.4758], ["Ga", 0.9732, 0.5073, 0.4652], ["In", 0.2847, 0.7693, 0.4649], ["Ga", 0.4737, 0.9946, 0.4483], ["In", 0.7684, 0.2724, 0.4734], ["Ga", 0.4868, 0.5159, 0.4586], ["In", 0.7001, 0.7389, 0.465], ["As", 0.1005, 0.3769, 0.4201], ["As", 0.3635, 0.1456, 0.4167], ["As", 0.1249, 0.8682, 0.4172], ["As", 0.3815, 0.6347, 0.4109], ["As", 0.609, 0.367, 0.4209], ["As", 0.8853, 0.1329, 0.4196], ["As", 0.6101, 0.8764, 0.4106], ["As", 0.87, 0.6409, 0.4202], ["Ga", 0.9978, 0.2505, 0.37], ["In", 0.2509, 0.002, 0.3693], ["Ga", 0.9982, 0.7507, 0.3705], ["In", 0.2429, 0.4944, 0.3711], ["Ga", 0.4976, 0.2481, 0.3699], ["In", 0.7561, 0.0059, 0.3704], ["Ga", 0.5005, 0.7517, 0.3656], ["In", 0.7458, 0.4972, 0.3726], ["As", 0.1151, 0.125, 0.3231], ["As", 0.385, 0.375, 0.3231], ["As", 0.1151, 0.625, 0.3231], ["As", 0.385, 0.875, 0.3231], ["As", 0.6151, 0.125, 0.3231], ["As", 0.885, 0.375, 0.3231], ["As", 0.6151, 0.625, 0.3231], ["As", 0.885, 0.875, 0.3231], ["Ga", 0.0, 0.0, 0.2769], ["In", 0.25, 0.25, 0.2769], ["Ga", 0.0, 0.5, 0.2769], ["In", 0.25, 0.75, 0.2769], ["Ga", 0.5, 0.0, 0.2769], ["In", 0.75, 0.25, 0.2769], ["Ga", 0.5, 0.5, 0.2769], ["In", 0.75, 0.75, 0.2769], ["As", 0.1151, 0.375, 0.2308], ["As", 0.385, 0.125, 0.2308], ["As", 0.1151, 0.875, 0.2308], ["As", 0.385, 0.625, 0.2308], ["As", 0.6151, 0.375, 0.2308], ["As", 0.885, 0.125, 0.2308], ["As", 0.6151, 0.875, 0.2308], ["As", 0.885, 0.625, 0.2308], ["Ga", 0.0, 0.25, 0.1846], ["In", 0.25, 0.0, 0.1846], ["Ga", 0.0, 0.75, 0.1846], ["In", 0.25, 0.5, 0.1846], ["Ga", 0.5, 0.25, 0.1846], ["In", 0.75, 0.0, 0.1846], ["Ga", 0.5, 0.75, 0.1846], ["In", 0.75, 0.5, 0.1846], ["As", 0.1151, 0.125, 0.1385], ["As", 0.385, 0.375, 0.1385], ["As", 0.1151, 0.625, 0.1385], ["As", 0.385, 0.875, 0.1385], ["As", 0.6151, 0.125, 0.1385], ["As", 0.885, 0.375, 0.1385], ["As", 0.6151, 0.625, 0.1385], ["As", 0.885, 0.875, 0.1385], ["Ga", 0.0072, 0.9935, 0.088], ["In", 0.2531, 0.2439, 0.0913], ["Ga", 0.0068, 0.4974, 0.0915], ["In", 0.2507, 0.7454, 0.092], ["Ga", 0.5063, 0.9996, 0.0938], ["In", 0.7609, 0.2381, 0.0886], ["Ga", 0.5066, 0.4942, 0.0936], ["In", 0.7581, 0.7435, 0.0932], ["As", 0.1221, 0.3737, 0.0442], ["As", 0.3892, 0.1135, 0.046], ["As", 0.1165, 0.8543, 0.0392], ["As", 0.391, 0.6169, 0.05], ["As", 0.6246, 0.3741, 0.0467], ["As", 0.8955, 0.1112, 0.0362], ["As", 0.634, 0.8823, 0.0507], ["As", 0.8927, 0.6213, 0.0461], ["Ga", 0.9898, 0.2725, 0.9952], ["In", 0.2882, 0.948, 0.002], ["Ga", 0.9988, 0.7194, 0.9887], ["In", 0.2905, 0.4674, 0.0022], ["Ga", 0.5059, 0.2483, 0.0038], ["In", 0.7924, 0.9386, 0.9931], ["Ga", 0.5177, 0.7455, 0.0125], ["In", 0.7512, 0.5067, 0.9995], ["O", 0.7766, 0.1764, 0.6342], ["O", 0.232, 0.6863, 0.7387], ["O", 0.2071, 0.9163, 0.7285], ["Y", 0.2296, 0.3672, 0.6404], ["O", 0.1436, 0.3675, 0.5215], ["Hf", 0.4954, 0.1945, 0.5224], ["O", 0.9643, 0.0085, 0.6673], ["Y", 0.0359, 0.7686, 0.5281], ["O", 0.0033, 0.0661, 0.8032], ["O", 0.0361, 0.7698, 0.6734], ["Y", 0.9422, 0.4496, 0.9234], ["O", 0.6055, 0.6649, 0.6424], ["Y", 0.0129, 0.5437, 0.8152], ["O", 0.3583, 0.0852, 0.7008], ["O", 0.7172, 0.6772, 0.7419], ["O", 0.6895, 0.8187, 0.5217], ["O", 0.7777, 0.0781, 0.7184], ["Hf", 0.0228, 0.8902, 0.6257], ["O", 0.4142, 0.3543, 0.9778], ["O", 0.3192, 0.7253, 0.8821], ["O", 0.8149, 0.0553, 0.8824], ["O", 0.4363, 0.0754, 0.7862], ["O", 0.3088, 0.0199, 0.9425], ["O", 0.4326, 0.8514, 0.9815], ["Y", 0.5106, 0.9951, 0.9446], ["Y", 0.2601, 0.9028, 0.8853], ["Hf", 0.3773, 0.2038, 0.7488], ["Hf", 0.1655, 0.0827, 0.8186], ["Y", 0.2385, 0.7876, 0.6802], ["Hf", 0.2785, 0.5259, 0.7274], ["O", 0.7555, 0.8434, 0.6619], ["Y", 0.0832, 0.3295, 0.741], ["Y", 0.6492, 0.2827, 0.6016], ["Y", 0.9294, 0.0627, 0.545], ["O", 0.1316, 0.2317, 0.8497], ["Y", 0.9358, 0.2785, 0.647], ["O", 0.9638, 0.7456, 0.5908], ["Y", 0.4393, 0.1029, 0.6379], ["Hf", 0.6926, 0.9349, 0.8712], ["O", 0.3845, 0.5196, 0.8555], ["O", 0.2694, 0.1823, 0.6234], ["O", 0.8035, 0.7996, 0.8779], ["O", 0.534, 0.2699, 0.7332], ["O", 0.1035, 0.0132, 0.8807], ["O", 0.0979, 0.1042, 0.4976], ["O", 0.5848, 0.1633, 0.9639], ["Y", 0.9772, 0.8707, 0.8922], ["O", 0.3148, 0.0753, 0.8631], ["O", 0.8326, 0.3303, 0.8832], ["O", 0.8618, 0.5864, 0.6664], ["Y", 0.7645, 0.7986, 0.5845], ["Y", 0.041, 0.5979, 0.6361], ["O", 0.0646, 0.2708, 0.9443], ["Hf", 0.778, 0.0223, 0.6602], ["Y", 0.6967, 0.4927, 0.5334], ["Hf", 0.7225, 0.5389, 0.631], ["O", 0.6262, 0.6589, 0.9866], ["O", 0.6171, 0.3156, 0.5252], ["O", 0.5777, 0.0658, 0.8837], ["O", 0.5958, 0.0059, 0.6632], ["Hf", 0.4727, 0.6752, 0.8566], ["O", 0.3989, 0.8906, 0.4822], ["Y", 0.6912, 0.702, 0.9253], ["Y", 0.2087, 0.0983, 0.5673], ["O", 0.0122, 0.7516, 0.8326], ["Hf", 0.5491, 0.6739, 0.7587], ["O", 0.5847, 0.3184, 0.8785], ["O", 0.4416, 0.7563, 0.7994], ["O", 0.0541, 0.5768, 0.5087], ["O", 0.5016, 0.809, 0.7205], ["O", 0.9486, 0.9158, 0.4992], ["Y", 0.2041, 0.1723, 0.9123], ["Y", 0.8671, 0.7524, 0.7059], ["O", 0.3783, 0.5053, 0.6633], ["O", 0.4185, 0.74, 0.5609], ["O", 0.9798, 0.3661, 0.7968], ["O", 0.0572, 0.604, 0.9548], ["O", 0.8068, 0.3943, 0.6], ["O", 0.7673, 0.6149, 0.576], ["Y", 0.1724, 0.076, 0.6889], ["O", 0.843, 0.2133, 0.5279], ["Y", 0.5188, 0.8952, 0.5399], ["Hf", 0.2267, 0.5171, 0.527], ["O", 0.5579, 0.8134, 0.8844], ["O", 0.5022, 0.2822, 0.646], ["Y", 0.6936, 0.4616, 0.8448], ["O", 0.1144, 0.9139, 0.566], ["Hf", 0.5649, 0.8335, 0.6589], ["O", 0.4592, 0.5399, 0.7386], ["O", 0.3566, 0.9762, 0.5757], ["O", 0.1959, 0.7039, 0.6175], ["Y", 0.8141, 0.7291, 0.8106], ["Y", 0.4554, 0.1828, 0.8481], ["Hf", 0.498, 0.3974, 0.6925], ["O", 0.6013, 0.8725, 0.5981], ["O", 0.587, 0.4739, 0.593], ["O", 0.6649, 0.4405, 0.6826], ["O", 0.0981, 0.2498, 0.6788], ["O", 0.1874, 0.4647, 0.7759], ["O", 0.3957, 0.8032, 0.6406], ["O", 0.8679, 0.9574, 0.5967], ["O", 0.7842, 0.1793, 0.7996], ["O", 0.8588, 0.4291, 0.4966], ["O", 0.3208, 0.3452, 0.7122], ["Y", 0.7225, 0.2521, 0.7433], ["Y", 0.451, 0.4326, 0.9133], ["O", 0.13, 0.795, 0.9176], ["O", 0.7133, 0.4134, 0.7786], ["Y", 0.0986, 0.8085, 0.7742], ["O", 0.1158, 0.5145, 0.8739], ["O", 0.6069, 0.5904, 0.486], ["O", 0.8707, 0.3649, 0.9795], ["O", 0.2847, 0.4921, 0.583], ["Hf", 0.2825, 0.8211, 0.5833], ["O", 0.7186, 0.9026, 0.8105], ["O", 0.6176, 0.6318, 0.8162], ["O", 0.2191, 0.7204, 0.525], ["O", 0.9084, 0.827, 0.9616], ["O", 0.7997, 0.5547, 0.9387], ["O", 0.3011, 0.5412, 0.9433], ["O", 0.3697, 0.2918, 0.8026], ["O", 0.3366, 0.2957, 0.8909], ["O", 0.2239, 0.9145, 0.8121], ["O", 0.552, 0.0581, 0.4947], ["O", 0.9412, 0.6205, 0.7579], ["Y", 0.7048, 0.2017, 0.9085], ["O", 0.849, 0.562, 0.8436], ["O", 0.0288, 0.1828, 0.5824], ["O", 0.5357, 0.1441, 0.5771], ["O", 0.3626, 0.4876, 0.4935], ["O", 0.8888, 0.3346, 0.7117], ["O", 0.1486, 0.498, 0.6865], ["Y", 0.4408, 0.5966, 0.6073], ["Hf", 0.1898, 0.6319, 0.9113], ["Y", 0.8383, 0.0114, 0.7775], ["Y", 0.9304, 0.2267, 0.8383], ["Y", 0.8126, 0.5006, 0.7329], ["O", 0.1934, 0.1676, 0.7596], ["O", 0.5769, 0.5735, 0.8951], ["O", 0.326, 0.1972, 0.5226], ["O", 0.0459, 0.4176, 0.6123], ["Y", 0.2547, 0.3938, 0.8389], ["O", 0.6819, 0.9157, 0.9427], ["Y", 0.9733, 0.3479, 0.5519], ["O", 0.1862, 0.9388, 0.6401], ["O", 0.9188, 0.8507, 0.7595], ["Y", 0.3782, 0.9121, 0.7648]]}, "definitions": "The barrier for holes is the channel's valence edge less the insulator's, and that for electrons is the insulator's conduction edge less the channel's. By our own rule, the glass's valence edge passes over one filled level for every 20 anions, which in oxides usually puts it 0.2 to 0.7 eV under the highest, and with nitrogen can put it further. Its conduction edge passes over up to as many empty levels that are spread over fewer than ten atoms.", "run_times": ["r²SCAN and HSE06 on the channel's crystal in our DFT code (8 atoms): 279 s on 16 vCPUs (AMD EPYC).", "melt, quench and vibrations of the glass with PET-MAD, 6 runs (98 atoms): 1,055 to 2,148 s each on 4 vCPUs (AMD EPYC, Intel Xeon).", "r²SCAN relaxation of the glass in our DFT code, 6 runs (98 atoms): 150 to 453 s each on 16 vCPUs (AMD EPYC, Intel Xeon).", "levels of the glass in our DFT code, once with HSE06 and twice with dielectric-dependent PBE0, 6 runs (98 atoms): 297 to 705 s each on 16 vCPUs (AMD EPYC, Intel Xeon).", "melt and quench of the insulator on the channel with PET-MAD, 10 runs (235 atoms): 661 to 1,618 s each on 16 vCPUs (AMD EPYC, Intel Xeon).", "r²SCAN relaxation of the stack in our DFT code, 10 runs (235 atoms): 363 to 950 s each on 16 vCPUs (AMD EPYC, Intel Xeon)."]}